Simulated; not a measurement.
{"formula": "Ca2Mg5Ag5", "space_group": "Pmmm", "property": "relaxed structure and formation energy", "method": {"name": "r²SCAN", "program": "dft", "known_error": "On alloys and other crystals with few anions or none in our tests, it missed measured formation enthalpies by 0.05 eV per atom and volumes by 1.5% on average. Its competing phases and elements may have used any of our builds. Put on one zero, their energies agreed within 0.13 meV per atom in nine of ten, but about one magnetic run in fifty ended in another state."}, "notes": ["A learned potential took the relaxation's first steps, and DFT finished it. No distortion of lower symmetry was looked for, except any that an order of spins or orbitals brings, so the crystal may be unstable against one.", "The hull is built from a list of measured and predicted phases of these elements, in the same method. Most of those were relaxed by a learned potential and then loosely by DFT, which in a few left the potential's cell as it was.", "In our tests the cohesive energies of 22 transition metals missed by 0.4 eV per atom on average, and a compound carries its elements' errors in proportion.", "The states at the Fermi level are averaged over about 0.1 eV.", "A label such as Ca1 counts that element's sites, in the structure's order.", "The formation energy is relative to fcc Ca, hcp Mg and fcc Ag.", "Our list of phases has no other structure of this formula, so none was compared."], "structure": {"cell": {"a": 4.578, "b": 5.903, "c": 9.895}, "sites": [["Ca", "1a", 0, 0, 0], ["Ca", "1g", 0, 0.5, 0.5], ["Mg", "1d", 0.5, 0, 0.5], ["Mg", "4v", 0.5, 0.2505, 0.2395], ["Ag", "1f", 0.5, 0.5, 0], ["Ag", "2q", 0, 0, 0.3312], ["Ag", "2r", 0, 0.5, 0.1678]], "relaxed_in": "r²SCAN", "before_relaxation": {"source": "a calculated one from the Alexandria database", "space_group": "Pmmm", "cell": {"a": 4.638, "b": 5.864, "c": 10.009}, "sites": [["Ca", "1a", 0, 0, 0], ["Ca", "1g", 0, 0.5, 0.5], ["Mg", "1d", 0.5, 0, 0.5], ["Mg", "4v", 0.5, 0.2504, 0.2398], ["Ag", "1f", 0.5, 0.5, 0], ["Ag", "2q", 0, 0, 0.3312], ["Ag", "2r", 0, 0.5, 0.1703]]}}, "values": {"formation_energy_eV_per_atom": -0.193, "energy_above_hull_meV_per_atom": 46, "cohesive_energy_eV_per_atom": 2.45, "band_gap_eV": 0.0, "states_at_fermi_level_per_eV_per_atom": 0.46, "unenhanced_sommerfeld_coefficient_mJ_per_K2_per_mol_of_atoms": 1.08, "density_g_per_cm3": 4.6, "volume_Å3_per_atom": 22.28, "magnetic_order": "none", "dimensions_of_bonding": 3, "is_polar": false, "nearest_neighbours_Å": {"Mg–Ag": 2.79, "Ca–Ag": 3.28}, "neighbours": {"Ca1": "10 Ag (2 at 3.28, 4 at 3.39 and 4 at 3.73 Å) and 8 Mg at 3.61 Å", "Ca2": "6 Ag (2 at 3.29 and 4 at 3.39 Å) and 12 Mg (4 at 3.73 and 8 at 3.75 Å)", "Mg1": "4 Ag at 2.83 Å, 4 Mg at 2.97 Å and 4 Ca at 3.73 Å [distorted icosahedron]", "Mg2": "5 Ag (1 at 2.79, 2 at 2.81 and 2 at 2.87 Å), 3 Mg (1 at 2.94, 1 at 2.96 and 1 at 2.97 Å) and 4 Ca (2 at 3.61 and 2 at 3.75 Å) [distorted icosahedron]", "Ag1": "4 Mg at 2.79 Å, 4 Ag at 2.83 Å and 4 Ca at 3.73 Å [distorted icosahedron]", "Ag2": "6 Mg (2 at 2.83 and 4 at 2.87 Å), 3 Ca (1 at 3.28 and 2 at 3.39 Å) and 3 Ag (1 at 3.34 and 2 at 3.37 Å)", "Ag3": "4 Mg at 2.81 Å, 5 Ag (2 at 2.83, 1 at 3.32 and 2 at 3.37 Å) and 3 Ca (1 at 3.29 and 2 at 3.39 Å)"}, "lowest_mixture_of_other_formulas": [{"formula": "MgAg", "space_group": "Pm-3m", "share_of_atoms": 0.5, "formation_energy_eV_per_atom": -0.211, "structure_is_from": "the Materials Project"}, {"formula": "CaMgAg", "space_group": "Pnma", "share_of_atoms": 0.5, "formation_energy_eV_per_atom": -0.267, "structure_is_from": "OQMD"}], "energy_above_that_mixture_meV_per_atom": 46}, "notes_on_the_results": {"notes": ["No lower state came from starting with parallel spins."]}, "run_times": {"relaxation_and_ground_state": ["The learned potential PET-MAD, first guess at the structure, which DFT may not use (12 atoms): 15 s on 4 vCPUs (AMD EPYC).", "r²SCAN single point, 4 runs (12 atoms): from 15 s (120 k-points, light settings) to 33 s (120 k-points, spin-polarised, light settings) on 4 vCPUs (Intel Xeon), summing to 1.8 min.", "r²SCAN single point (12 atoms, 336 k-points): 11 s on 16 vCPUs (AMD EPYC).", "r²SCAN relaxation (12 atoms, 144 k-points, 4 steps): 10 s on 16 vCPUs (AMD EPYC).", "r²SCAN single point with band energies (12 atoms, 180 k-points, bands at 174 k-points): 11 s on 16 vCPUs (Intel Xeon).", "Together these used 17 vCPU-minutes."]}}